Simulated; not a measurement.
{"property": "how strain changes a hop's barrier", "host": "rutile GeO2", "formula": "GeO2", "defect": "an interstitial Ta", "symbol": "Ta_i", "method": "Plane-wave PAW DFT, in a supercell of 144 sites with one k-point away from Γ, Gaussian smearing of 0.01 eV and no symmetry, at 0 K and without vibrations, dispersion or spin–orbit coupling. The starts are the lowest form and the highest saddle of the lowest path for long-range travel that a search with elastic bands had found in r²SCAN, without strain and with an older build. r²SCAN relaxed the atoms to 0.005 eV/Å without strain, and to 0.01 at each strain of the series. The saddle, to twice those forces, came from a minimum-mode search that tested its curvature and order once but not its ends, and was mostly followed by relaxations across that mode and our own Newton steps along it. HSE06, PBEsol and DD-r²SCAN each moved the atoms again, without strain. Each method has its own lattice and elastic constants, and its cutoff's middle is 570 eV in r²SCAN, 510 eV in HSE06, 510 eV in PBEsol and 570 eV in DD-r²SCAN. DD-r²SCAN is a dielectric-dependent global hybrid on r²SCAN, whose 24.9% of exact exchange is the inverse of r²SCAN's optical permittivity. Each relaxed cell was searched for lower electronic states. A strained one starts from the unstrained structure and magnetic order, so another form may come lower under strain. Dipoles come from the stress less the perfect supercell's, averaged over the defect's own symmetry. Charged formation energies have Kumagai and Oba's correction, with r²SCAN's static permittivity and its slope in the strain. Their dipoles take the band edge's own slope, in place of the program's estimated offset. A barrier is a plain difference of energies.", "known_error": "This kind missed its check against measurements. The main methods missed five measured migration volumes, all small, by 93% of their mean size on average. Only one was in a host with a gap, germanium, where r²SCAN has the right sign but over twice the size. No saddle's anisotropy was checked. A migration volume can depend on the supercell's size, mostly in oxides and Ge. In r²SCAN a larger supercell changed 13 of 77 migration volumes by over 10% and 0.5 Å³, with a median of 19% among those. Ten of them were among the 32 in oxides, and two among the five in Ge.", "definitions": "Strain and stress are positive in tension. The conventional cell's a lies along x and its b in the plane of x and y, and tensors are listed as xx, yy, zz, yz, xz and xy. The elastic dipole is minus the formation energy's slope in the strain, with the atoms' chemical potentials fixed. The relaxation volume is that energy's slope in the pressure, where 1 Å³ is 6.24 meV/GPa. It's the crystal's change of volume at a fixed number of sites. An atom's listed neighbours are only its nearest, and may leave out bonds that are over about a tenth longer. A charged defect's values depend on where its electrons go, and have the Fermi level tied to the valence band's top unless they name the conduction band. Where a strain splits either edge, dipoles and slopes take its mean. The barrier is the saddle's energy over the lowest form's, which needn't lie beside it, and leaves out the defect's formation. The migration dipole is the saddle's less the mean over the lowest form's orientations, and a positive migration volume means that pressure raises the barrier. Under biaxial strain the crystal is a film on the named plane with a free face, and under uniaxial stress a bar along the named direction with free sides, both by linear elasticity. Slopes are for the printed orientation under each equivalent plane or direction. The series takes at each sign the one that lowers the energy most, as if the defect could turn, and does so for the form and the saddle separately, so it gives the easiest copy of this hop, which needn't be enough for long-range travel. The barrier's slopes hold only while a strain splits the lowest form's orientations by less than kT.", "notes": ["In its lowest form the added Ta has taken a site of Ge, and the lattice nearby has made room for the Ge that it ousted.", "Another path's top lay within 0.15 eV of this saddle, and could come lower under strain.", "This charge needn't be the stable one at a given Fermi level.", "Without strain, one such path runs only along one line, or any equivalent one, and the search found none as low that spreads further.", "PBEsol has no value for the saddle, since its spin was shared out differently.", "In r²SCAN the search for lower electronic states lowered the saddle by 0.03 eV, and the values are for that lower state."], "host_crystal": {"space_group": "P4_2/mnm", "a_b_c_Å": {"r²SCAN": [4.412, 4.412, 2.87], "HSE06": [4.408, 4.408, 2.861], "PBEsol": [4.428, 4.428, 2.884], "DD-r²SCAN": [4.369, 4.369, 2.844]}, "volume_per_atom_Å3": {"r²SCAN": 9.31, "HSE06": 9.27, "PBEsol": 9.42, "DD-r²SCAN": 9.05}, "bulk_modulus_GPa": {"r²SCAN": 241, "HSE06": 244, "PBEsol": 220, "DD-r²SCAN": 274}, "elastic_constants_in_r²SCAN_GPa": {"C11": 324, "C12": 181, "C13": 177, "C33": 581, "C44": 157, "C66": 259}, "band_gap_eV": {"r²SCAN": 2.5, "HSE06": 3.85, "PBEsol": 1.58, "DD-r²SCAN": 5.43}, "gap_under_pressure_meV_per_GPa": {"r²SCAN": 51.4, "HSE06": 52.8, "PBEsol": 51.4, "DD-r²SCAN": 52.1}}, "lowest_form": {"charge": 3, "net_spin_μB": 0, "structure_in_r²SCAN": {"point_group_within_0.1_Å": "2", "in_words": "One Ta has 6 O at 1.93 to 1.98 Å, and lies on a site of Ge, which in the perfect crystal has 6 neighbours at a mean 1.89 Å. One Ge lies between the sites, with 4 O at 1.77 to 1.97 Å and 1 Ge at 2.27 Å. A second has the same distances. A site of Ge, which in the perfect crystal has 6 neighbours at a mean 1.89 Å, is empty, with 6 O at 2.11 to 2.17 Å from its middle.", "nearest_atoms_Å": ["Ta 0.00 0.00 2.25", "Ge -1.11 -0.25 -0.77", "Ge 1.11 0.25 -0.77", "O -1.51 1.47 -0.71", "O 1.51 -1.47 -0.71", "O -0.97 -0.95 -2.40", "O 0.97 0.95 -2.40", "O -0.97 -0.99 0.91", "O 0.97 0.99 0.91", "O -0.88 -0.89 3.73", "O 0.88 0.89 3.73", "O 2.83 1.20 -0.73", "O -2.83 -1.20 -0.73", "O -1.40 1.39 2.14", "O 1.40 -1.39 2.14"]}, "Bader_charges_and_volumes_in_r²SCAN": "Ta +3.07 e and 8.6 Å³; Ge +1.97 e and 8.0 Å³; Ge +1.97 e and 8.0 Å³; the perfect host's Ge +2.61 e and 5.9 Å³; the perfect host's O -1.31 e and 11.0 Å³", "elastic_dipole_eV": {"r²SCAN": [47.1, 47.9, 56.4, 0.0, 0.0, -6.0], "HSE06": [47.7, 48.4, 57.4, 0.0, 0.0, -6.2], "PBEsol": [42.7, 44.4, 52.4, 0.0, 0.0, -5.6], "DD-r²SCAN": [51.8, 52.2, 61.2, 0.0, 0.0, -6.2]}, "relaxation_volume_Å3": {"r²SCAN": 32.5, "HSE06": 32.5, "PBEsol": 32.6, "DD-r²SCAN": 31.3}, "relaxation_volume_with_the_Fermi_level_at_the_conduction_band_Å3": {"r²SCAN": 57.2, "HSE06": 57.8, "PBEsol": 57.3, "DD-r²SCAN": 56.4}}, "saddle": {"charge": 3, "net_spin_μB": 0, "structure_in_r²SCAN": {"point_group_within_0.1_Å": "1", "in_words": "One Ta lies between the sites, with 4 O at 1.82 to 2.00 Å, 1 O at 2.24 Å and 1 Ge at 2.55 Å. One Ge lies between the sites, with 3 O at 1.74 to 1.76 Å and 1 O at 1.98 Å. A site of Ge, which in the perfect crystal has 6 neighbours at a mean 1.89 Å, is empty, with 6 O at 1.88 to 2.13 Å from its middle. The host's other largest moves are O by 0.38 Å, O by 0.37 Å, O by 0.32 Å and Ge by 0.30 Å. The largest moments, in μB, are -0.13 on Ge and 0.13 on Ge.", "nearest_atoms_Å": ["Ta -1.46 0.34 -0.16", "Ge 1.27 -0.30 0.06", "O 1.63 1.40 0.10", "O 1.06 -0.98 1.67", "O 1.14 -1.06 -1.52", "O -0.31 0.87 -1.47", "O -1.14 -1.57 0.04", "O -0.81 0.88 1.60", "O 3.01 -1.24 0.11", "O -3.06 1.39 0.41", "O -3.15 -0.70 -1.21", "Ge -2.13 2.39 -1.50"]}, "Bader_charges_and_volumes_in_r²SCAN": "Ta +2.52 e and 9.8 Å³; Ge +2.20 e and 7.6 Å³", "elastic_dipole_eV": {"r²SCAN": [39.5, 47.9, 49.2, 1.8, -8.2, -7.2], "HSE06": [39.5, 48.0, 49.3, 1.6, -8.4, -6.7], "DD-r²SCAN": [42.1, 50.9, 52.2, 2.0, -9.2, -7.4]}, "relaxation_volume_Å3": {"r²SCAN": 29.7, "HSE06": 29.3, "DD-r²SCAN": 27.8}, "relaxation_volume_with_the_Fermi_level_at_the_conduction_band_Å3": {"r²SCAN": 54.4, "HSE06": 54.6, "DD-r²SCAN": 52.8}}, "hop": {"largest_moves_between_its_ends": "O by (-0.7, 0.3, -0.3) Å", "barrier_eV": {"r²SCAN": 2.9, "HSE06": 3.02, "DD-r²SCAN": 3.09}, "migration_dipole_eV": {"r²SCAN": [-8.0, 0.5, -7.2, 1.8, -8.2, -7.2], "HSE06": [-8.6, -0.1, -8.1, 1.6, -8.4, -6.7], "DD-r²SCAN": [-9.9, -1.1, -9.0, 2.0, -9.2, -7.4]}, "migration_volume_Å3": {"r²SCAN": -2.9, "HSE06": -3.2, "DD-r²SCAN": -3.6}, "slopes_of_the_barrier": {"meV_per_%_of_biaxial_strain": {"(0 0 1)": {"r²SCAN": 31, "HSE06": 38, "DD-r²SCAN": 55}}, "meV_per_%_of_strain_under_uniaxial_stress": {"[1 0 0]": {"r²SCAN": 70, "HSE06": 72, "DD-r²SCAN": 79}, "[0 1 0]": {"r²SCAN": -54, "HSE06": -51, "DD-r²SCAN": -50}}}, "classical_rates_with_an_assumed_prefactor_of_1e13_per_s": {"at_400_°C": {"log10_of_hops_per_s": {"r²SCAN": -8.7, "HSE06": -9.6, "DD-r²SCAN": -10.1}, "factor_at_1_GPa_of_pressure": {"r²SCAN": 1.4, "HSE06": 1.4, "DD-r²SCAN": 1.5}, "range_of_the_methods_in_decades": 1.4}}}, "agreement_of_the_methods": "Each of the defect's volumes and slopes has 3 to 4 methods. Of the 8 that aren't close to zero, they agree on every sign, and their range is a median 6% of the largest size.", "series_in_r²SCAN": {"hydrostatic_pressure": {"volume_change_%": [-1.5, 0.0, 1.5], "pressure_GPa": [3.79, 0.0, -3.44], "lowest_form": {"mean_distance_from_Ta_to_its_6_nearest_O_Å": [1.942, 1.949, 1.956]}, "saddle": {"mean_distance_from_Ta_to_its_4_nearest_O_Å": [1.928, 1.93, 1.932]}, "barrier_eV": [2.822, 2.896, 2.951]}, "biaxial_strain_on_(0 0 1)": {"strain_%": [-2.0, -1.0, 0.0, 1.0, 2.0], "stress_GPa": [-8.91, -4.21, 0.0, 3.72, 6.98], "volume_change_per_unit_strain": 1.39, "lowest_form": {"mean_distance_from_Ta_to_its_6_nearest_O_Å": [1.937, 1.943, 1.949, 1.955, 1.961]}, "saddle": {"mean_distance_from_Ta_to_its_4_nearest_O_Å": [1.929, 1.93, 1.93, 1.932, 1.934]}, "barrier_eV": [2.745, 2.843, 2.896, 2.905, 2.868]}, "uniaxial_stress_along_[1 0 0]_unless_another_is_named": {"strain_%": [-1.0, 0.0, 1.0], "stress_GPa": [-2.09, 0.0, 2.06], "volume_change_per_unit_strain": 0.37, "lowest_form": {"direction": ["[1 0 0]", null, "[0 1 0]"], "mean_distance_from_Ta_to_its_6_nearest_O_Å": [1.947, 1.949, 1.951]}, "saddle": {"direction": ["[1 0 0]", null, "[0 1 0]"], "mean_distance_from_Ta_to_its_4_nearest_O_Å": [1.932, 1.93, 1.933]}, "barrier_eV": [2.833, 2.896, 2.846]}}, "run_times": ["r²SCAN relaxation and search for lower states of the perfect supercell, in the DFT code (144 atoms): 155 s on 8 vCPUs (Intel Xeon).", "r²SCAN relaxation and search for lower states, in the DFT code (145 atoms): 340 s on 8 vCPUs (Intel Xeon).", "r²SCAN relaxations and searches for lower states under strain of the perfect supercell, in the DFT code, 4 runs (144 atoms): 183 to 333 s each on 8 vCPUs (AMD EPYC).", "r²SCAN relaxations and searches for lower states under strain, in the DFT code (145 atoms): 1,150 s on 8 vCPUs (AMD EPYC).", "r²SCAN saddle search and search for lower states, in the DFT code (145 atoms): 3,121 s on 8 vCPUs (Intel Xeon).", "r²SCAN saddle searches and searches for lower states under strain, in the DFT code (145 atoms): 5,283 s on 8 vCPUs (AMD EPYC 9755).", "HSE06 relaxation and search for lower states of the perfect supercell, in the DFT code (144 atoms): 21 s on one H200.", "HSE06 relaxation and search for lower states, in the DFT code (145 atoms): 32 s on one H100.", "HSE06 saddle search and search for lower states, in the DFT code (145 atoms): 193 s on one H100.", "PBEsol relaxation and search for lower states of the perfect supercell, in the DFT code (144 atoms): 51 s on 8 vCPUs (AMD EPYC).", "PBEsol relaxation and search for lower states, in the DFT code (145 atoms): 204 s on 8 vCPUs (Intel Xeon).", "PBEsol saddle search and search for lower states, in the DFT code (145 atoms): 480 s on 8 vCPUs (AMD EPYC 9755).", "DD-r²SCAN relaxation and search for lower states of the perfect supercell, in the DFT code (144 atoms): 28 s on one H200.", "DD-r²SCAN relaxation and search for lower states, in the DFT code (145 atoms): 39 s on one H100.", "DD-r²SCAN saddle search and search for lower states, in the DFT code (145 atoms): 285 s on one H100."]}